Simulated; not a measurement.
{"formula": "Cs2CoS2", "space_group": "Ibam", "property": "electric field gradients and quadrupole couplings", "method": {"name": "r²SCAN+rVV10", "program": "dft", "known_error": "In our tests on 74 crystals, none a known magnet or with a U, 83 quadrupole couplings lay typically 10% from the measured ones, but small ones can be far off, and in four salts with nearly degenerate d orbitals Fe's Mössbauer splittings were mostly 1.6 to 3 times too large."}, "notes": ["The gradients are for atoms at rest. Vzz is the tensor's principal value of largest size. A coupling is the size of eQVzz/h, for the isotope's tabulated quadrupole moment Q (Stone, IAEA, INDC(NDS)-0833, 2021).", "The gradients are those of the magnetic state, whose order, uneven filling of the orbitals or slight distortion can give a site a gradient or an asymmetry that the structure's symmetry forbids. Where it makes a site's atoms differ, the largest is given. An NQR line leaves out the hyperfine field of that order, which would split it.", "The remaining notes are on the crystal's structure and ground state.", "Without a U, the gap in r²SCAN+rVV10 of a compound with moments on an open d shell can be several times too narrow.", "r²SCAN+rVV10 can choose the wrong magnetic order, or give one to a crystal that really has none."], "values": {"sites": {"Cs": {"Vzz_1e21_V_per_m2": -5.99, "asymmetry": 0.23, "isotope": "133Cs", "quadrupole_coupling_size_MHz": 0.497, "highest_NQR_line_MHz": 0.106}, "Co": {"Vzz_1e21_V_per_m2": -2.47, "asymmetry": 0.45, "Vzz_axis": "along c", "isotope": "59Co", "quadrupole_coupling_size_MHz": 25.1, "highest_NQR_line_MHz": 5.26}, "S": {"Vzz_1e21_V_per_m2": -3.93, "asymmetry": 0.13, "isotope": "33S", "quadrupole_coupling_size_MHz": 6.59, "highest_NQR_line_MHz": 3.31}}}, "structure": {"cell": {"a": 7.165, "b": 13.72, "c": 6.248}, "sites": [["Cs", "8j", 0.163, 0.3493, 0], ["Co", "4a", 0, 0, 0.25], ["S", "8j", 0.1666, 0.0908, 0]], "relaxed_in": "r²SCAN+rVV10", "starting_structure": "a calculated one from the Materials Project"}, "ground_state": {"method": "r²SCAN+rVV10", "program": "dft", "energy_above_hull_meV_per_atom": 0, "magnetic_order": "antiferromagnetic"}, "notes_on_the_results": {"notes": ["By Löwdin's projections, Co's d orbitals hold 7.49 electrons, and dxy + dx²−y² − (dxz + dyz)/2 − dz² is −0.02, with z along the axis of Vzz. These counts move charge from anions to cations, so they compare only between sites with like neighbours, and to about 0.03 electron. A positive imbalance makes Vzz more positive, but uneven p orbitals, which aren't counted, often outweigh it."]}, "run_times": {"this_property": ["r²SCAN+rVV10 single point with electric field gradients (20 atoms, 64 k-points, spin-polarised): 27 s on 16 vCPUs (AMD EPYC).", "r²SCAN+rVV10 single point (20 atoms, 64 k-points, spin-polarised): 35 s on 16 vCPUs (AMD EPYC).", "Together these used 17 vCPU-minutes."]}}